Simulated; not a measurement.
{"material": "β-Al₁.₅Ga₀.₅O₃/β-Ga₂O₃ on β-Al₀.₅Ga₁.₅O₃(010)", "family": "junctions of β-Ga₂O₃'s alloys", "design": {"substrate": "beta-Al0.5Ga1.5O3", "face": "010", "first": "beta-Al1.5Ga0.5O3", "second": "beta-Ga2O3"}, "junction": "β-Al₁.₅Ga₀.₅O₃/β-Ga₂O₃ on β-Al₀.₅Ga₁.₅O₃(010)", "structure": "β-gallia", "substrate": "β-Al₀.₅Ga₁.₅O₃", "face": "(010)", "method": {"program": "dft", "version": "0.2.0 for most permittivities and relaxations of superlattices", "settings": "PAW at 520 eV. Each layer is relaxed in r²SCAN as a strained bulk crystal. Its band edges are those of a dielectric-dependent hybrid, which is PBE0 with its share of exact exchange set once to the inverse of the layer's electronic permittivity in r²SCAN. r²SCAN adds the shifts from a finer k-mesh and from spin–orbit coupling. The potentials at the atoms of an r²SCAN superlattice line up the two layers, whose middles are held while the interfaces relax, and the barriers are the mean of its two interfaces'."}, "check_against_measurements": {"summary": "The barrier for electrons was compared with 10 measured junctions of β-(Al,Ga)₂O₃ on β-Ga₂O₃ (Bhuiyan et al., 2020, 2021 and 2023; Wakabayashi et al., 2018), each a valence offset from photoemission plus measured gaps, with up to 52% Al, which was rounded to eighths. Its mean error was 0.07 eV in a value and 0.12 eV in a change between two junctions, but nine of the ten come from one laboratory and are uncertain by 0.15 to 0.2 eV, and four are on (100), which isn't offered here since its calculated value depends by up to 0.2 eV on where the alloy's cell is cut. The barrier for holes, on which the type of alignment rests, failed its check, and the face's effect, alloys with In or more Al, other substrates and the gaps are unchecked.", "properties": {"barrier for electrons": {"bar": "met", "least_change_taken_as_resolved": "0.2 eV"}}, "failed": {"barrier for holes": "an error in a change of 0.133 eV, against a bar of 0.06 and 0.125 for predicting no change"}}, "warnings": "An alloy is one small ordered cell, the interfaces are undoped, and the atoms don't vibrate. Whether a layer could be grown, or would relax its strain, separate or take another structure, is untested.", "definitions": "The barrier for electrons is the second layer's conduction edge less the first's, and that for holes is the first's valence edge less the second's. Of the four methods, the last is the result, and the only one that the check against measurements speaks of. The substrate only sets the lattice in the plane. Strain is positive under tension, against a lattice that in an alloy is interpolated linearly between calculated ones.", "barriers_from_the_first_layer_into_the_second_eV": {"r²SCAN": {"electrons": -1.369, "holes": 0.27}, "HSE06": {"electrons": -1.295, "holes": 0.218}, "dielectric-dependent hybrid": {"electrons": -1.491, "holes": -0.135}, "that hybrid with spin–orbit coupling": {"electrons": -1.49, "holes": -0.135}}, "calculated_alignment": "straddling (type I)", "layers": [{"material": "β-Al₁.₅Ga₀.₅O₃", "is_an_ordered_model_of_an_alloy": true, "strains_along_the_cell_vectors_in_the_plane_percent": [1.66, 1.87], "principal_strains_in_the_plane_percent": [1.64, 1.95], "strain_along_the_growth_percent": -1.19, "mean_bonds_A": {"Al–O": 1.942, "Al–O in tetrahedra": 1.783, "Ga–O in tetrahedra": 1.85}, "electronic_permittivity_r2scan": 3.17, "share_of_exact_exchange": 0.315, "orbitals_of_the_edges_r2scan": {"valence": {"O 2p": 0.979, "Al 3p": 0.01}, "conduction": {"O 2s": 0.289, "O 2p": 0.088, "Al 3s": 0.257, "Al 3p": 0.016, "Ga 4s": 0.338, "Ga 4p": 0.011}}, "gap_eV": {"r²SCAN": 4.227, "HSE06": 5.354, "dielectric-dependent hybrid": 6.784, "that hybrid with spin–orbit coupling": 6.785}, "structure_before_relaxing_A": {"symbols": ["O", "O", "O", "O", "O", "O", "O", "O", "O", "O", "O", "O", "Al", "Al", "Al", "Al", "Al", "Al", "Ga", "Ga"], "cell": [[5.761, 0.0, 0.0], [-2.910677, 11.787965, 0.0], [0.0, 0.0, 2.910831]], "positions": [[0.153448, 1.945014, 0.0], [2.739896, 2.039318, 0.0], [0.036881, 5.846831, 0.0], [2.813442, 5.941134, 0.0], [0.110427, 9.748647, 0.0], [2.696875, 9.842951, 0.0], [4.26878, 0.047152, 1.455416], [1.565766, 3.854665, 1.455416], [4.152213, 3.948968, 1.455416], [-1.30189, 7.838997, 1.455416], [1.284557, 7.933301, 1.455416], [-1.418457, 11.740813, 1.455416], [2.962416, 4.007908, 0.0], [-0.112093, 7.780057, 0.0], [1.343246, 1.886074, 1.455416], [1.507077, 9.901891, 1.455416], [4.318034, 1.060917, 0.0], [-1.467711, 10.727048, 0.0], [-0.012373, 4.833066, 1.455416], [2.862695, 6.954899, 1.455416]]}, "structure_after_relaxing_A": {"symbols": ["O", "O", "O", "O", "O", "O", "O", "O", "O", "O", "O", "O", "Al", "Al", "Al", "Al", "Al", "Al", "Ga", "Ga"], "cell": [[5.761, 0.0, 0.0], [-2.910677, 11.787965, 0.0], [0.0, 0.0, 2.906901]], "positions": [[0.172208, 1.83934, -0.0], [2.764021, 2.012261, 0.0], [0.044659, 5.925891, 0.0], [2.805664, 5.862074, 0.0], [0.086302, 9.775704, 0.0], [2.678115, 9.948625, 0.0], [4.261404, 0.073533, 1.45345], [1.567933, 3.783559, 1.45345], [4.115881, 3.944829, 1.45345], [-1.265559, 7.843136, 1.45345], [1.28239, 8.004406, 1.45345], [-1.411081, 11.714432, 1.45345], [2.924629, 3.976381, 0.0], [-0.074306, 7.811584, 0.0], [1.371791, 1.814563, 1.45345], [1.478532, 9.973402, 1.45345], [4.32765, 1.067733, 0.0], [-1.477327, 10.720232, 0.0], [-0.018378, 4.812423, 1.45345], [2.868701, 6.975542, 1.45345]]}}, {"material": "β-Ga₂O₃", "is_an_ordered_model_of_an_alloy": false, "strains_along_the_cell_vectors_in_the_plane_percent": [-0.83, -0.91], "principal_strains_in_the_plane_percent": [-0.95, -0.81], "strain_along_the_growth_percent": 0.55, "mean_bonds_A": {"Ga–O": 1.991, "Ga–O in tetrahedra": 1.839}, "electronic_permittivity_r2scan": 3.76, "share_of_exact_exchange": 0.266, "orbitals_of_the_edges_r2scan": {"valence": {"O 2p": 0.986, "Ga 4p": 0.005, "Ga 3d": 0.007}, "conduction": {"O 2s": 0.322, "O 2p": 0.01, "Ga 4s": 0.659, "Ga 4p": 0.008}}, "gap_eV": {"r²SCAN": 3.127, "HSE06": 4.277, "dielectric-dependent hybrid": 5.158, "that hybrid with spin–orbit coupling": 5.159}, "structure_before_relaxing_A": {"symbols": ["O", "O", "O", "O", "O", "O", "O", "O", "O", "O", "O", "O", "Ga", "Ga", "Ga", "Ga", "Ga", "Ga", "Ga", "Ga"], "cell": [[5.761, 0.0, 0.0], [-2.910677, 11.787965, 0.0], [0.0, 0.0, 3.055214]], "positions": [[0.153448, 1.945014, 0.0], [2.739896, 2.039318, 0.0], [0.036881, 5.846831, 0.0], [2.813442, 5.941134, 0.0], [0.110427, 9.748647, 0.0], [2.696875, 9.842951, 0.0], [4.26878, 0.047152, 1.527607], [1.565766, 3.854665, 1.527607], [4.152213, 3.948968, 1.527607], [-1.30189, 7.838997, 1.527607], [1.284557, 7.933301, 1.527607], [-1.418457, 11.740813, 1.527607], [2.962416, 4.007908, 0.0], [-0.112093, 7.780057, 0.0], [1.343246, 1.886074, 1.527607], [1.507077, 9.901891, 1.527607], [4.318034, 1.060917, 0.0], [-1.467711, 10.727048, 0.0], [-0.012373, 4.833066, 1.527607], [2.862695, 6.954899, 1.527607]]}, "structure_after_relaxing_A": {"symbols": ["O", "O", "O", "O", "O", "O", "O", "O", "O", "O", "O", "O", "Ga", "Ga", "Ga", "Ga", "Ga", "Ga", "Ga", "Ga"], "cell": [[5.761, 0.0, 0.0], [-2.910677, 11.787965, 0.0], [0.0, 0.0, 3.055749]], "positions": [[0.147411, 1.95062, 0.0], [2.735464, 2.037589, 0.0], [0.026306, 5.850513, 0.0], [2.824017, 5.937453, 0.0], [0.114859, 9.750376, 0.0], [2.702912, 9.837346, 0.0], [4.279355, 0.04347, 1.527875], [1.570197, 3.856394, 1.527875], [4.158251, 3.943363, 1.527875], [-1.307928, 7.844602, 1.527875], [1.280125, 7.931571, 1.527875], [-1.429032, 11.744495, 1.527875], [2.96342, 4.01699, 0.0], [-0.113097, 7.770975, -0.0], [1.342241, 1.876993, 1.527875], [1.508082, 9.910972, 1.527875], [4.314181, 1.061853, -0.0], [-1.463858, 10.726112, 0.0], [-0.00852, 4.83213, 1.527875], [2.858842, 6.955836, 1.527875]]}}], "superlattice": {"thicknesses_A": {"β-Al₁.₅Ga₀.₅O₃": 10.2, "β-Ga₂O₃": 10.7}, "atoms_held": [2, 5, 9, 12, 16, 19, 22, 25, 29, 32, 36, 39, 44, 47, 50, 53, 58, 61, 64, 67, 71, 74, 78, 81, 85, 88, 93, 96, 100, 103, 107, 110, 113, 116, 121, 124, 127, 130, 135, 138], "structure_before_relaxing_A": {"symbols": ["O", "O", "O", "O", "O", "O", "O", "O", "O", "O", "O", "O", "O", "O", "O", "O", "O", "O", "O", "O", "O", "O", "O", "O", "O", "O", "O", "O", "O", "O", "O", "O", "O", "O", "O", "O", "O", "O", "O", "O", "O", "O", "Al", "Al", "Al", "Al", "Al", "Al", "Al", "Al", "Al", "Al", "Al", "Al", "Al", "Al", "Al", "Al", "Al", "Al", "Al", "Al", "Al", "Ga", "Ga", "Ga", "Ga", "Ga", "Ga", "Ga", "O", "O", "O", "O", "O", "O", "O", "O", "O", "O", "O", "O", "O", "O", "O", "O", "O", "O", "O", "O", "O", "O", "O", "O", "O", "O", "O", "O", "O", "O", "O", "O", "O", "O", "O", "O", "O", "O", "O", "O", "O", "O", "Ga", "Ga", "Ga", "Ga", "Ga", "Ga", "Ga", "Ga", "Ga", "Ga", "Ga", "Ga", "Ga", "Ga", "Ga", "Ga", "Ga", "Ga", "Ga", "Ga", "Ga", "Ga", "Ga", "Ga", "Ga", "Ga", "Ga", "Ga"], "cell": [[5.761, 0.0, 0.0], [-2.910677, 11.787965, 0.0], [0.0, 0.0, 20.869275]], "positions": [[0.172208, 1.83934, 0.0], [0.172208, 1.83934, 2.906901], [0.172208, 1.83934, 5.813802], [0.172208, 1.83934, 8.720703], [2.764021, 2.012261, 2.906901], [2.764021, 2.012261, 5.813802], [2.764021, 2.012261, 8.720703], [0.044659, 5.925891, 0.0], [0.044659, 5.925891, 2.906901], [0.044659, 5.925891, 5.813802], [0.044659, 5.925891, 8.720703], [2.805664, 5.862074, 2.906901], [2.805664, 5.862074, 5.813802], [2.805664, 5.862074, 8.720703], [0.086302, 9.775704, 0.0], [0.086302, 9.775704, 2.906901], [0.086302, 9.775704, 5.813802], [0.086302, 9.775704, 8.720703], [2.678115, 9.948625, 2.906901], [2.678115, 9.948625, 5.813802], [2.678115, 9.948625, 8.720703], [4.261404, 0.073533, 1.45345], [4.261404, 0.073533, 4.360351], [4.261404, 0.073533, 7.267252], [1.567933, 3.783559, 1.45345], [1.567933, 3.783559, 4.360351], [1.567933, 3.783559, 7.267252], [1.567933, 3.783559, 10.174153], [4.115881, 3.944829, 1.45345], [4.115881, 3.944829, 4.360351], [4.115881, 3.944829, 7.267252], [-1.265559, 7.843136, 1.45345], [-1.265559, 7.843136, 4.360351], [-1.265559, 7.843136, 7.267252], [-1.265559, 7.843136, 10.174153], [1.28239, 8.004406, 1.45345], [1.28239, 8.004406, 4.360351], [1.28239, 8.004406, 7.267252], [-1.411081, 11.714432, 1.45345], [-1.411081, 11.714432, 4.360351], [-1.411081, 11.714432, 7.267252], [-1.411081, 11.714432, 10.174153], [2.924629, 3.976381, 0.0], [2.924629, 3.976381, 2.906901], [2.924629, 3.976381, 5.813802], [2.924629, 3.976381, 8.720703], [-0.074306, 7.811584, 2.906901], [-0.074306, 7.811584, 5.813802], [-0.074306, 7.811584, 8.720703], [1.371791, 1.814563, 1.45345], [1.371791, 1.814563, 4.360351], [1.371791, 1.814563, 7.267252], [1.478532, 9.973402, 1.45345], [1.478532, 9.973402, 4.360351], [1.478532, 9.973402, 7.267252], [1.478532, 9.973402, 10.174153], [4.32765, 1.067733, 0.0], [4.32765, 1.067733, 2.906901], [4.32765, 1.067733, 5.813802], [4.32765, 1.067733, 8.720703], [-1.477327, 10.720232, 2.906901], [-1.477327, 10.720232, 5.813802], [-1.477327, 10.720232, 8.720703], [-0.018378, 4.812423, 1.45345], [-0.018378, 4.812423, 4.360351], [-0.018378, 4.812423, 7.267252], [2.868701, 6.975542, 1.45345], [2.868701, 6.975542, 4.360351], [2.868701, 6.975542, 7.267252], [2.868701, 6.975542, 10.174153], [0.147411, 1.95062, 11.702028], [0.147411, 1.95062, 14.757777], [0.147411, 1.95062, 17.813526], [2.735464, 2.037589, 11.702028], [2.735464, 2.037589, 14.757777], [2.735464, 2.037589, 17.813526], [2.735464, 2.037589, -0.0], [0.026306, 5.850513, 11.702028], [0.026306, 5.850513, 14.757777], [0.026306, 5.850513, 17.813526], [2.824017, 5.937453, 11.702028], [2.824017, 5.937453, 14.757777], [2.824017, 5.937453, 17.813526], [2.824017, 5.937453, -0.0], [0.114859, 9.750376, 11.702028], [0.114859, 9.750376, 14.757777], [0.114859, 9.750376, 17.813526], [2.702912, 9.837346, 11.702028], [2.702912, 9.837346, 14.757777], [2.702912, 9.837346, 17.813526], [2.702912, 9.837346, -0.0], [4.279355, 0.04347, 10.174154], [4.279355, 0.04347, 13.229903], [4.279355, 0.04347, 16.285652], [4.279355, 0.04347, 19.341401], [1.570197, 3.856394, 13.229903], [1.570197, 3.856394, 16.285652], [1.570197, 3.856394, 19.341401], [4.158251, 3.943363, 10.174154], [4.158251, 3.943363, 13.229903], [4.158251, 3.943363, 16.285652], [4.158251, 3.943363, 19.341401], [-1.307928, 7.844602, 13.229903], [-1.307928, 7.844602, 16.285652], [-1.307928, 7.844602, 19.341401], [1.280125, 7.931571, 10.174154], [1.280125, 7.931571, 13.229903], [1.280125, 7.931571, 16.285652], [1.280125, 7.931571, 19.341401], [-1.429032, 11.744495, 13.229903], [-1.429032, 11.744495, 16.285652], [-1.429032, 11.744495, 19.341401], [2.96342, 4.01699, 11.702028], [2.96342, 4.01699, 14.757777], [2.96342, 4.01699, 17.813526], [-0.113097, 7.770975, 11.702028], [-0.113097, 7.770975, 14.757777], [-0.113097, 7.770975, 17.813526], [-0.113097, 7.770975, -0.0], [1.342241, 1.876993, 10.174154], [1.342241, 1.876993, 13.229903], [1.342241, 1.876993, 16.285652], [1.342241, 1.876993, 19.341401], [1.508082, 9.910972, 13.229903], [1.508082, 9.910972, 16.285652], [1.508082, 9.910972, 19.341401], [4.314181, 1.061853, 11.702028], [4.314181, 1.061853, 14.757777], [4.314181, 1.061853, 17.813526], [-1.463858, 10.726112, 11.702028], [-1.463858, 10.726112, 14.757777], [-1.463858, 10.726112, 17.813526], [-1.463858, 10.726112, -0.0], [-0.00852, 4.83213, 10.174154], [-0.00852, 4.83213, 13.229903], [-0.00852, 4.83213, 16.285652], [-0.00852, 4.83213, 19.341401], [2.858842, 6.955836, 13.229903], [2.858842, 6.955836, 16.285652], [2.858842, 6.955836, 19.341401]]}, "structure_after_relaxing_A": {"symbols": ["O", "O", "O", "O", "O", "O", "O", "O", "O", "O", "O", "O", "O", "O", "O", "O", "O", "O", "O", "O", "O", "O", "O", "O", "O", "O", "O", "O", "O", "O", "O", "O", "O", "O", "O", "O", "O", "O", "O", "O", "O", "O", "Al", "Al", "Al", "Al", "Al", "Al", "Al", "Al", "Al", "Al", "Al", "Al", "Al", "Al", "Al", "Al", "Al", "Al", "Al", "Al", "Al", "Ga", "Ga", "Ga", "Ga", "Ga", "Ga", "Ga", "O", "O", "O", "O", "O", "O", "O", "O", "O", "O", "O", "O", "O", "O", "O", "O", "O", "O", "O", "O", "O", "O", "O", "O", "O", "O", "O", "O", "O", "O", "O", "O", "O", "O", "O", "O", "O", "O", "O", "O", "O", "O", "Ga", "Ga", "Ga", "Ga", "Ga", "Ga", "Ga", "Ga", "Ga", "Ga", "Ga", "Ga", "Ga", "Ga", "Ga", "Ga", "Ga", "Ga", "Ga", "Ga", "Ga", "Ga", "Ga", "Ga", "Ga", "Ga", "Ga", "Ga"], "cell": [[5.761, 0.0, 0.0], [-2.910677, 11.787965, 0.0], [0.0, 0.0, 20.869275]], "positions": [[0.145542, 1.86355, 0.02346], [0.166753, 1.853565, 2.91011], [0.172208, 1.83934, 5.813802], [0.133309, 1.855695, 8.671923], [2.768502, 2.018843, 2.90627], [2.764021, 2.012261, 5.813802], [2.783104, 2.027685, 8.688662], [0.035192, 5.859004, -0.051542], [0.040652, 5.912624, 2.893665], [0.044659, 5.925891, 5.813802], [0.045869, 5.930407, 8.739458], [2.800186, 5.855335, 2.90557], [2.805664, 5.862074, 5.813802], [2.812203, 5.869248, 8.74226], [0.127636, 9.769615, 0.005453], [0.085088, 9.776655, 2.902749], [0.086302, 9.775704, 5.813802], [0.082382, 9.763762, 8.728346], [2.678211, 9.956337, 2.910012], [2.678115, 9.948625, 5.813802], [2.674582, 9.932161, 8.722593], [4.267575, 0.067446, 1.435957], [4.261404, 0.073533, 4.360351], [4.254301, 0.060664, 7.262429], [1.569968, 3.788711, 1.443459], [1.567933, 3.783559, 4.360351], [1.569271, 3.791062, 7.264477], [1.573382, 3.840909, 10.154717], [4.103298, 3.957403, 1.439983], [4.115881, 3.944829, 4.360351], [4.115358, 3.964355, 7.264334], [-1.297262, 7.836164, 1.491685], [-1.265559, 7.843136, 4.360351], [-1.264592, 7.839594, 7.268355], [-1.284244, 7.842552, 10.160532], [1.292854, 7.991766, 1.497549], [1.28239, 8.004406, 4.360351], [1.28218, 8.000336, 7.264213], [-1.405767, 11.763124, 1.493147], [-1.411081, 11.714432, 4.360351], [-1.414066, 11.709256, 7.273737], [-1.421388, 11.704766, 10.163458], [2.93085, 3.983632, -0.026127], [2.927463, 3.978196, 2.906395], [2.924629, 3.976381, 5.813802], [2.931886, 3.988956, 8.717188], [-0.071711, 7.79894, 2.912695], [-0.074306, 7.811584, 5.813802], [-0.072779, 7.80706, 8.721147], [1.373722, 1.842375, 1.458739], [1.371791, 1.814563, 4.360351], [1.373594, 1.817611, 7.256932], [1.47462, 9.960087, 1.468754], [1.478532, 9.973402, 4.360351], [1.478334, 9.965876, 7.264961], [1.476774, 9.93802, 10.178409], [4.317658, 1.072841, -0.015671], [4.329195, 1.063446, 2.898548], [4.32765, 1.067733, 5.813802], [4.312882, 1.052036, 8.717019], [-1.476536, 10.719886, 2.910268], [-1.477327, 10.720232, 5.813802], [-1.482598, 10.699369, 8.719192], [-0.023291, 4.794479, 1.439345], [-0.018378, 4.812423, 4.360351], [-0.015015, 4.819456, 7.276648], [2.853117, 6.95182, 1.438012], [2.868701, 6.975542, 4.360351], [2.870073, 6.970237, 7.275419], [2.859644, 6.977486, 10.204142], [0.141171, 1.932768, 11.70632], [0.147411, 1.95062, 14.757777], [0.145023, 1.958663, 17.817425], [2.732366, 2.027141, 11.710277], [2.735464, 2.037589, 14.757777], [2.733056, 2.03622, 17.810941], [2.782178, 2.033609, 0.007173], [0.032232, 5.858349, 11.722712], [0.026306, 5.850513, 14.757777], [0.020313, 5.841575, 17.813992], [2.822337, 5.941715, 11.71851], [2.824017, 5.937453, 14.757777], [2.81706, 5.92171, 17.801698], [2.813023, 5.868562, -0.049107], [0.129258, 9.763584, 11.663502], [0.114859, 9.750376, 14.757777], [0.119312, 9.754778, 17.814384], [2.659859, 9.865658, 11.64947], [2.702912, 9.837346, 14.757777], [2.694689, 9.853782, 17.817469], [2.672619, 9.871121, 0.022352], [4.266107, 0.031703, 10.16098], [4.27344, 0.037741, 13.236104], [4.279355, 0.04347, 16.285652], [4.283156, 0.092551, 19.383441], [1.570844, 3.851234, 13.227251], [1.570197, 3.856394, 16.285652], [1.575706, 3.836593, 19.390903], [4.140847, 3.944616, 10.161416], [4.158787, 3.941741, 13.230679], [4.158251, 3.943363, 16.285652], [4.12708, 3.936521, 19.381945], [-1.31001, 7.865049, 13.226362], [-1.307928, 7.844602, 16.285652], [-1.323621, 7.855098, 19.326845], [1.290798, 7.995833, 10.151683], [1.281593, 7.939869, 13.225165], [1.280125, 7.931571, 16.285652], [1.284413, 7.940449, 19.330413], [-1.436271, 11.730476, 13.223508], [-1.429032, 11.744495, 16.285652], [-1.420078, 11.737963, 19.322948], [2.964706, 4.012209, 11.702058], [2.96342, 4.01699, 14.757777], [2.969651, 4.003119, 17.820248], [-0.108628, 7.783313, 11.698651], [-0.113097, 7.770975, 14.757777], [-0.109336, 7.77087, 17.815342], [-0.106765, 7.780265, -0.030209], [1.341247, 1.841518, 10.186026], [1.341753, 1.86791, 13.228573], [1.342241, 1.876993, 16.285652], [1.335286, 1.862364, 19.35505], [1.512431, 9.912979, 13.217924], [1.508082, 9.910972, 16.285652], [1.507647, 9.93998, 19.347768], [4.307185, 1.037523, 11.697319], [4.314181, 1.061853, 14.757777], [4.314167, 1.057759, 17.820755], [-1.477705, 10.705964, 11.697727], [-1.463858, 10.726112, 14.757777], [-1.461973, 10.718715, 17.80374], [-1.473995, 10.727814, -0.018237], [-0.014479, 4.830335, 10.205039], [-0.006176, 4.826108, 13.237398], [-0.00852, 4.83213, 16.285652], [-0.021674, 4.802532, 19.326823], [2.861886, 6.962026, 13.238107], [2.858842, 6.955836, 16.285652], [2.852577, 6.936155, 19.328697]]}}, "run_times": ["r²SCAN relaxation of a strained layer in the DFT code, 2 runs (20 atoms): 24 to 35 s each on 16 vCPUs (Intel Xeon).", "r²SCAN bands and permittivity of a strained layer in the DFT code, 2 runs (20 atoms): 60 to 166 s each on 16 vCPUs (AMD EPYC).", "r²SCAN, HSE06, dielectric-dependent hybrid and spin–orbit levels of a strained layer in the DFT code, 2 runs (20 atoms): 53 to 64 s each on 16 vCPUs (AMD EPYC).", "r²SCAN relaxation of the superlattice (140 atoms): 78 s on 16 vCPUs (AMD EPYC)."]}